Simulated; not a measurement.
{"material": "amorphous SiO₂/largely crystalline HfO₂ with an oxide layer of 75% Al and 25% Sc", "family": "dipole layers between amorphous silica and largely crystalline hafnia", "design": {"dopant": "Sc", "codopant": "Al", "share": 75}, "added_cations_1e14_per_cm2": {"Al": 5.44, "Sc": 1.81}, "method": "Learned potentials made this structure. NEP89 quenched the two films, and PET-MAD relaxed them, and then, with every mass set to 25 u, melted the middle of the stack at 5000 K, held it at 3200 K for 4.5 ps, cooled it to 1400 K in 9 ps and then to 100 K, and relaxed it. r²SCAN at 500 eV (PAW, Γ point, dipole correction) then relaxed it for up to 12 steps, towards 0.12 eV/Å. Atoms tagged 0 stayed where the potentials put them, and those tagged 2 moved as one body. The undoped stacks' and crystalline oxides' values were calculated beforehand in the DFT code, with the same PAW files. A threshold shift is the vacuum step of a blank, which is the same stack with a layer of HfO₂, less this stack's.", "check_against_measurements": "This method missed its check: for six elements, differences between mean shifts were 0.32 V off, where 0.25 was allowed and predicting no change gives 0.44. That supports a large change's direction, and not its size. The other quantities are unchecked. Measured with Al alone, in other stacks: +40 mV for each 10¹⁴/cm² (Suarez-Segovia et al., IEEE Electron Device Letters), and +0.12 V for 0.56 nm of its oxide (Zheng et al., IEEE Transactions on Electron Devices, 2022). Measured with Sc alone, in other stacks: −0.05 V for a whole film of its oxide, with fixed charge taken out (Adachi et al., ECS Transactions 11(4), 157, 2007).", "limits": "There is no silicon channel, gate metal or fixed charge, and the layer was put at the interface by hand. The potentials have no explicit long-range electrostatics. PET-MAD's energies favour large dipoles more than r²SCAN's do, so it probably exaggerates differences between layers. The slab's free faces can set its gap. The melt's height is fixed by an assumed volume for each oxide, which the added thickness mostly repeats.", "note": "This is one small glass. Its step scatters from glass to glass by 0.6 to 1.2 V, depending on the layer, so only the mean of many is a prediction. A state's shares are as the DFT code divides it among the atoms, and another division would give other shares.", "zero_of_the_shifts": "The blank only adds HfO₂ to HfO₂, which should shift nothing, yet its vacuum step lies 0.26 ± 0.05 V from that of the stack with no layer, for an unknown cause. So the zero of these shifts is unsure by about that much, and those from the blank were mostly more negative than the measured ones.", "threshold_shift_of_all_cells_V": {"mean": 0.098, "standard_error": 0.076, "cells": 128, "mean_from_the_stack_with_no_layer": 0.363}, "r2SCAN": {"vacuum_step_hafnia_less_silica_eV": -0.922, "slab_gap_eV": 3.766, "highest_filled_state_shares": {"O": 0.95, "Si": 0.0, "Hf": 0.05, "Al": 0.0, "Sc": 0.0}, "lowest_empty_state_shares": {"O": 0.22, "Si": 0.01, "Hf": 0.03, "Al": 0.01, "Sc": 0.71}, "threshold_shift_V": 0.037, "largest_force_left_eV_per_angstrom": 0.065, "dopants": {"Al": {"effective_coordination_number": 3.9, "oxygen_bond_angstrom": 1.785, "share_of_its_oxygens_on_Si": 0.24, "share_of_its_oxygens_on_Hf": 0.65}, "Sc": {"effective_coordination_number": 4.62, "oxygen_bond_angstrom": 2.072, "share_of_its_oxygens_on_Si": 0.5, "share_of_its_oxygens_on_Hf": 0.5}}, "Si_O_Si_bridges": 44, "oxygens_on_one_Si": 8, "O_O_bonds": 0}, "structure_from_the_learned_potentials": {"cell_angstrom": [10.5, 10.5, 29.0], "elements": "O Si O O O O Si O O O Si O O Si O O Si Si Si O O Si O O O Si Si O Si O O O Si O O Si Si O O Si O Si O Si O O O O Si Si O O Si O O Si O O Si O O O O O O O Si O O O Si O O O Hf O O O O O Hf O O Hf O O Hf O O O Hf O O O Hf O O O Hf O Hf O O O O O O O O O O O Hf O O Hf Hf Hf O O Hf O O Hf Hf Hf Hf Hf Hf Hf O O O Hf Hf Hf O O O O O O Hf O O O Al Sc Al O Al O O O O Al O O Al O O O Sc Al", "tags": "01001000101100110111010010110011010010011000100000010010000101110110111111221222111211221221211221211122211212222211212222212122211111112111121211111111111111111111", "positions_angstrom": [[7.891, 5.193, 6.598], [9.242, 1.711, 10.663], [6.822, 0.282, 8.328], [1.609, 0.13, 8.278], [1.808, 1.637, 10.587], [0.536, 1.276, 6.156], [8.693, 3.921, 7.262], [8.406, 7.182, 8.299], [3.891, 9.016, 12.38], [0.491, 7.145, 8.191], [9.004, 4.637, 10.363], [7.752, 1.88, 10.122], [2.058, 3.404, 5.648], [9.74, 7.282, 9.238], [9.838, 6.051, 10.324], [7.224, 9.135, 10.29], [4.563, 2.6, 8.536], [2.923, 7.929, 11.67], [2.168, 5.246, 11.836], [7.543, 5.062, 10.837], [5.439, 8.671, 8.031], [8.721, 9.237, 11.063], [3.94, 5.146, 5.509], [1.858, 6.798, 5.918], [2.406, 5.397, 10.212], [4.308, 0.776, 6.208], [5.994, 4.956, 11.228], [1.391, 8.235, 11.861], [6.03, 9.64, 9.181], [7.02, 7.79, 6.125], [6.035, 10.261, 12.823], [3.843, 1.21, 12.177], [7.302, 1.797, 8.594], [9.758, 8.747, 9.887], [4.41, 7.724, 5.763], [0.564, 7.515, 6.595], [5.968, 9.823, 14.407], [9.622, 7.086, 5.967], [4.414, 2.258, 5.459], [3.099, 2.348, 11.275], [9.153, 0.312, 11.514], [1.221, 1.483, 9.08], [6.127, 2.892, 8.634], [3.434, 6.524, 6.245], [3.258, 6.448, 12.472], [3.928, 3.719, 7.582], [5.436, 10.142, 5.85], [4.317, 1.161, 7.799], [8.194, 6.815, 6.719], [3.628, 3.622, 5.993], [8.135, 2.38, 7.31], [0.784, 5.654, 12.512], [0.884, 2.815, 6.577], [3.536, 6.479, 7.855], [10.131, 1.42, 9.348], [1.424, 10.497, 6.656], [8.848, 4.271, 8.823], [2.868, 0.084, 5.92], [5.616, 8.594, 6.414], [9.587, 3.282, 11.172], [0.703, 9.109, 6.338], [5.999, 5.843, 12.641], [2.656, 3.677, 12.176], [4.951, 10.257, 10.26], [10.112, 3.799, 6.489], [3.954, 2.759, 9.995], [3.629, 6.241, 9.471], [1.507, 2.741, 8.093], [5.017, 5.54, 10.05], [9.067, 8.236, 12.291], [4.706, 10.343, 11.87], [3.487, 7.717, 10.158], [6.26, 8.087, 17.875], [9.915, 1.245, 15.356], [10.034, 0.643, 22.012], [8.286, 10.027, 21.725], [0.276, 7.563, 14.515], [6.534, 9.705, 23.536], [8.285, 7.303, 21.532], [8.282, 2.054, 21.525], [8.347, 5.217, 19.306], [7.552, 3.61, 18.238], [6.27, 2.917, 15.605], [4.783, 8.558, 23.114], [6.078, 8.21, 14.729], [3.02, 3.168, 19.683], [1.283, 8.559, 23.117], [1.282, 4.781, 21.727], [8.326, 3.59, 14.331], [4.783, 10.028, 21.722], [8.283, 3.305, 23.111], [2.344, 4.693, 16.236], [8.284, 4.778, 21.725], [10.032, 6.194, 19.873], [7.314, 7.551, 16.392], [3.035, 2.012, 23.481], [3.038, 7.264, 23.49], [6.559, 5.928, 19.896], [6.534, 5.892, 22.016], [9.62, 3.544, 19.593], [1.425, 1.178, 15.851], [10.122, 1.069, 19.87], [4.781, 4.78, 21.726], [6.53, 7.264, 23.484], [6.532, 2.013, 23.479], [4.692, 5.86, 17.724], [3.331, 8.305, 18.726], [4.78, 7.305, 21.53], [9.02, 8.86, 16.287], [4.781, 2.054, 21.525], [10.03, 2.011, 23.484], [1.283, 10.029, 21.724], [3.033, 0.643, 22.01], [1.28, 7.307, 21.535], [9.879, 4.158, 16.242], [8.325, 1.874, 19.29], [8.285, 8.557, 23.116], [5.021, 1.466, 16.239], [3.032, 9.705, 23.537], [1.28, 2.056, 21.527], [4.782, 3.305, 23.111], [10.035, 9.704, 23.54], [10.031, 7.262, 23.493], [1.269, 7.064, 19.328], [10.033, 5.895, 22.019], [0.965, 2.657, 19.538], [1.282, 3.307, 23.113], [6.535, 0.642, 22.009], [3.032, 5.895, 22.018], [2.345, 9.947, 18.388], [8.261, 6.035, 17.431], [0.818, 8.933, 19.066], [6.468, 1.157, 19.84], [3.342, 4.498, 18.159], [4.961, 7.139, 19.147], [4.546, 1.75, 19.393], [6.532, 4.453, 23.539], [6.68, 5.749, 15.379], [8.34, 0.974, 17.583], [1.393, 9.708, 16.352], [2.912, 0.605, 19.931], [10.033, 4.452, 23.541], [7.717, 4.256, 16.307], [3.031, 4.453, 23.541], [4.291, 0.418, 17.805], [4.28, 4.55, 14.321], [9.908, 3.035, 14.812], [4.91, 6.445, 14.06], [0.73, 5.122, 16.868], [4.686, 2.97, 17.783], [2.798, 3.712, 14.823], [4.607, 10.427, 15.011], [1.245, 4.552, 18.466], [1.152, 2.916, 14.529], [3.08, 5.994, 19.789], [0.123, 7.413, 12.794], [1.423, 1.599, 17.734], [5.753, 3.498, 11.898], [0.267, 8.232, 16.073], [0.708, 6.879, 17.221], [7.1, 0.095, 15.286], [3.262, 2.106, 15.495], [6.264, 3.88, 13.745], [8.645, 0.149, 16.123]]}, "structure_after_r2SCAN": {"cell_angstrom": [10.5, 10.5, 29.0], "elements": "O Si O O O O Si O O O Si O O Si O O Si Si Si O O Si O O O Si Si O Si O O O Si O O Si Si O O Si O Si O Si O O O O Si Si O O Si O O Si O O Si O O O O O O O Si O O O Si O O O Hf O O O O O Hf O O Hf O O Hf O O O Hf O O O Hf O O O Hf O Hf O O O O O O O O O O O Hf O O Hf Hf Hf O O Hf O O Hf Hf Hf Hf Hf Hf Hf O O O Hf Hf Hf O O O O O O Hf O O O Al Sc Al O Al O O O O Al O O Al O O O Sc Al", "tags": "01001000101100110111010010110011010010011000100000010010000101110110111111221222111211221221211221211122211212222211212222212122211111112111121211111111111111111111", "positions_angstrom": [[7.891, 5.193, 6.598], [9.232, 1.722, 10.659], [6.822, 0.282, 8.328], [1.609, 0.13, 8.278], [1.778, 1.645, 10.591], [0.536, 1.276, 6.156], [8.693, 3.921, 7.262], [8.406, 7.182, 8.299], [3.704, 9.149, 12.28], [0.491, 7.145, 8.191], [8.952, 4.652, 10.365], [7.739, 1.882, 10.122], [2.058, 3.404, 5.648], [9.74, 7.282, 9.238], [9.806, 6.059, 10.327], [7.19, 9.141, 10.284], [4.563, 2.6, 8.536], [2.776, 8.025, 11.59], [2.085, 5.32, 11.786], [7.488, 5.096, 10.818], [5.439, 8.671, 8.031], [8.689, 9.252, 11.028], [3.94, 5.146, 5.509], [1.858, 6.798, 5.918], [2.345, 5.445, 10.17], [4.308, 0.776, 6.208], [5.925, 5.063, 11.18], [1.24, 8.284, 11.797], [6.03, 9.64, 9.181], [7.02, 7.79, 6.125], [5.899, 10.312, 12.772], [3.827, 1.319, 12.121], [7.302, 1.797, 8.594], [9.727, 8.766, 9.851], [4.41, 7.724, 5.763], [0.564, 7.515, 6.595], [5.632, 9.962, 14.351], [9.622, 7.086, 5.967], [4.414, 2.258, 5.459], [3.046, 2.428, 11.239], [9.145, 0.314, 11.498], [1.221, 1.483, 9.08], [6.127, 2.892, 8.634], [3.434, 6.524, 6.245], [3.137, 6.557, 12.384], [3.928, 3.719, 7.582], [5.436, 10.142, 5.85], [4.317, 1.161, 7.799], [8.194, 6.815, 6.719], [3.628, 3.622, 5.993], [8.135, 2.38, 7.31], [0.713, 5.698, 12.505], [0.884, 2.815, 6.577], [3.536, 6.479, 7.855], [10.123, 1.443, 9.343], [1.424, 10.497, 6.656], [8.848, 4.271, 8.823], [2.868, 0.084, 5.92], [5.616, 8.594, 6.414], [9.537, 3.298, 11.181], [0.703, 9.109, 6.338], [5.853, 5.913, 12.598], [2.54, 3.741, 12.119], [4.92, 10.291, 10.205], [10.112, 3.799, 6.489], [3.878, 2.817, 9.944], [3.566, 6.308, 9.456], [1.507, 2.741, 8.093], [4.981, 5.674, 10.001], [8.961, 8.222, 12.232], [4.607, 10.419, 11.793], [3.351, 7.798, 10.087], [5.87, 8.307, 17.737], [9.514, 1.445, 15.157], [9.548, 0.932, 21.827], [7.8, 10.316, 21.54], [0.072, 7.638, 14.448], [6.048, 9.994, 23.352], [7.799, 7.592, 21.348], [7.796, 2.343, 21.341], [7.892, 5.46, 19.184], [7.073, 3.859, 18.121], [5.914, 3.057, 15.519], [4.297, 8.847, 22.929], [5.716, 8.356, 14.674], [2.564, 3.419, 19.507], [0.797, 8.848, 22.933], [0.796, 5.07, 21.543], [7.933, 3.774, 14.178], [4.297, 10.317, 21.538], [7.797, 3.594, 22.927], [1.923, 4.884, 16.056], [7.798, 5.068, 21.54], [9.568, 6.455, 19.701], [6.973, 7.756, 16.31], [2.549, 2.301, 23.296], [2.552, 7.553, 23.305], [6.077, 6.183, 19.722], [6.048, 6.181, 21.832], [9.17, 3.796, 19.423], [1.022, 1.386, 15.653], [9.661, 1.326, 19.696], [4.295, 5.069, 21.541], [6.044, 7.553, 23.3], [6.046, 2.302, 23.294], [4.218, 6.123, 17.542], [2.868, 8.564, 18.574], [4.294, 7.594, 21.345], [8.688, 9.067, 16.134], [4.295, 2.343, 21.34], [9.544, 2.3, 23.299], [0.797, 10.318, 21.54], [2.547, 0.932, 21.826], [0.794, 7.596, 21.35], [9.48, 4.358, 16.064], [7.864, 2.13, 19.127], [7.799, 8.846, 22.931], [4.597, 1.643, 16.083], [2.546, 9.994, 23.353], [0.794, 2.345, 21.343], [4.296, 3.594, 22.926], [9.549, 9.993, 23.356], [9.545, 7.551, 23.309], [0.81, 7.317, 19.162], [9.547, 6.184, 21.834], [0.514, 2.9, 19.347], [0.796, 3.596, 22.929], [6.049, 0.931, 21.825], [2.546, 6.184, 21.833], [1.868, 10.19, 18.216], [7.898, 6.233, 17.298], [0.334, 9.175, 18.854], [5.995, 1.408, 19.647], [2.892, 4.738, 17.983], [4.5, 7.388, 18.969], [4.068, 1.993, 19.208], [6.046, 4.742, 23.354], [6.306, 5.924, 15.304], [8.001, 1.27, 17.408], [1.003, 9.922, 16.171], [2.413, 0.875, 19.743], [9.547, 4.741, 23.356], [7.343, 4.432, 16.197], [2.545, 4.742, 23.356], [3.831, 0.638, 17.634], [3.95, 4.701, 14.23], [9.521, 3.234, 14.633], [4.701, 6.555, 14.005], [0.314, 5.348, 16.681], [4.216, 3.194, 17.592], [2.411, 3.905, 14.658], [4.241, 10.605, 14.817], [0.794, 4.775, 18.281], [0.756, 3.119, 14.349], [2.615, 6.243, 19.609], [0.004, 7.435, 12.742], [0.988, 1.832, 17.529], [5.577, 3.597, 11.772], [-0.08, 8.434, 15.939], [0.308, 7.091, 17.086], [6.701, 0.238, 15.286], [2.866, 2.278, 15.281], [5.924, 3.957, 13.652], [8.295, 0.362, 16.0]]}, "run_times": ["melt and quench of 2 cells with the learned potential PET-MAD, 64 runs (164 atoms): 2,439 to 7,395 s each on 4 vCPUs (AMD EPYC, Intel Xeon).", "r²SCAN relaxation, 128 runs (164 atoms): 96 to 941 s each on 16 vCPUs (AMD EPYC, Intel Xeon).", "HSE06 single point, 4 runs (164 atoms): 360 to 808 s each on 16 vCPUs (AMD EPYC, Intel Xeon)."]}